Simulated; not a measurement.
{"material": "amorphous Al₅₄Y₃₁Si₁₅ oxide", "family": "amorphous high-κ oxides", "design": {"base": "Al", "second": "Y", "second_percent": 31, "third": "Si", "third_percent": 15, "fourth": null, "fourth_percent": 0, "nitrogen": 0}, "nominal_atomic_percent": {"Al": 20.97, "O": 61.17, "Si": 5.83, "Y": 12.04}, "method": "One cell of this glass, which learned potentials quenched from the melt and DFT then relaxed. One cell's values scatter about the glass's. Springs kept the hot anions from pairing. So fast a quench leaves more disorder than a real glass has, and the composition may really crystallise or unmix. VASP then calculated the cells in r²SCAN+rVV10 at one k-point, without spin. A cell counts as relaxed if no force is over 0.15 eV/Å. A learned potential proposes how the ions follow a strain or a field, and directions in which it slides are pinned. That can leave one cell's modulus a fifth too high. The moduli are Voigt's averages, an upper bound. Neighbours are counted within 1.32 times the cation's usual distance to its three nearest anions, and their means are over the cations. The mean bond length averages each kind of bond's median. The formation energy is from the elements' crystals and molecules, whose runs had their own cutoff and k-meshes, with no correction. The electrons' responses are plain r²SCAN's. The spectrum is of independent electrons on a finer mesh, with the empty bands raised by HSE06's shift. Tauc's line is fitted where α is 30,000 to 200,000 per cm, and no gap is given where it ends well below the cells' lowest transitions. The index is at 633 nm, from ε∞ in a finite field, with that spectrum's dispersion.", "check_against_measurements": {"summary": "Against measurements on dense films and bulk glasses of oxides and oxynitrides, this method's mean error, and its root-mean-square error in a change, were: density 1% low and 5% (45 cases); Young's modulus 18% low and 21% (29 cases); index 1% high and 3% (34 cases); dielectric constant κ 3% low and 37% (76 cases); Tauc gap 13% low and 23% (31 cases, and 1 with no value). Over amorphous materials of all sorts, they were 1% high and 2% for 50 bond lengths, and 1% high and 13% for 53 coordination numbers. No formation energy or thermal conductivity was compared.", "properties": {"density": {"bar": "met", "least_change_taken_as_resolved": "12%"}, "Young's modulus": {"bar": "missed, with an error in a change of 21% (23% among films), against a bar of 11% and 64% for predicting no change", "least_change_taken_as_resolved": "26%"}, "refractive index": {"bar": "missed, with an error in a change of 4.1% among films, against a bar of 3.5% and 19% for predicting no change", "least_change_taken_as_resolved": "7%"}, "dielectric constant κ": {"bar": "missed, with an error in a change of 37% (45% among films), against a bar of 15% and 90% for predicting no change", "least_change_taken_as_resolved": "57%"}, "Tauc gap": {"bar": "missed, with an error in a change of 23%, against a bar of 9% and 39% for predicting no change", "least_change_taken_as_resolved": "26%"}, "mean bond length": {"bar": "missed, with an error in a change of 2.7% among films, against a bar of 2% and 22% for predicting no change", "least_change_taken_as_resolved": "4%"}, "mean coordination number": {"bar": "missed, with an error in a change of 13% (15% among films), against a bar of 10% and 69% for predicting no change", "least_change_taken_as_resolved": "17%"}}}, "atoms_in_the_cell": {"Al": 20, "O": 60, "Si": 6, "Y": 12}, "density_g_per_cm3": 3.819, "youngs_modulus_gpa": 140.01, "mean_coordination": 5.184, "mean_bond_length_angstrom": 2.002, "formation_energy_ev_per_atom": -3.425, "static_dielectric_constant": 9.916, "refractive_index": 1.757, "tauc_gap_ev": 6.115, "bulk_modulus_gpa": 112.372, "shear_modulus_gpa": 54.169, "electronic_dielectric_constant": 3.033, "hse06_gap_between_levels_at_gamma_ev": 5.655, "failures": [], "structure_from_the_learned_potential": {"cubic_cell_side_angstrom": 10.605, "positions_angstrom": {"Al": [[8.107, 2.477, 4.804], [1.937, 5.59, 3.918], [7.104, 3.424, 7.147], [8.322, 10.435, 5.574], [8.896, 8.882, 8.932], [9.693, 10.244, 0.407], [5.877, 6.485, 3.97], [4.341, 7.751, 1.729], [7.358, 7.938, 1.215], [4.22, 4.327, 7.239], [6.666, 6.426, 7.074], [10.188, 4.507, 5.981], [3.218, 8.55, 4.384], [6.593, 9.47, 7.359], [7.757, 2.086, 9.791], [3.849, 4.517, 1.436], [1.084, 8.325, 2.267], [5.361, 1.712, 0.977], [1.218, 3.915, 8.228], [0.504, 10.266, 4.673]], "O": [[7.156, 6.652, 2.75], [2.768, 8.525, 1.494], [8.386, 8.983, 0.038], [7.473, 6.352, 0.203], [2.174, 2.424, 9.01], [8.051, 3.495, 0.197], [5.32, 3.216, 7.936], [0.227, 6.743, 10.598], [7.395, 5.09, 7.938], [1.48, 9.013, 3.831], [9.208, 1.32, 5.824], [1.043, 1.086, 3.784], [2.616, 10.22, 8.499], [0.297, 3.706, 9.825], [5.646, 4.72, 3.832], [3.311, 1.161, 6.455], [9.932, 6.505, 5.75], [6.162, 1.514, 10.029], [8.304, 3.1, 3.137], [6.838, 9.456, 5.621], [0.511, 2.99, 6.877], [5.4, 0.058, 7.482], [1.047, 0.024, 6.345], [5.254, 3.446, 1.392], [8.199, 2.484, 8.169], [5.669, 8.319, 0.737], [3.19, 4.505, 3.139], [4.143, 2.205, 3.816], [7.559, 0.7, 4.143], [6.296, 0.735, 2.011], [6.871, 6.724, 5.382], [10.534, 5.225, 7.723], [10.397, 9.754, 9.272], [9.255, 1.21, 10.188], [8.305, 10.008, 7.656], [4.968, 5.932, 7.285], [9.113, 7.282, 8.247], [1.007, 7.695, 7.677], [3.472, 7.55, 9.205], [0.648, 9.681, 1.156], [9.704, 4.928, 1.585], [3.726, 3.978, 5.58], [2.621, 4.124, 0.352], [2.606, 6.839, 4.923], [9.952, 7.55, 2.358], [2.632, 4.841, 7.797], [6.532, 2.481, 5.693], [4.582, 7.575, 3.499], [9.035, 0.464, 1.947], [3.865, 10.115, 3.774], [3.789, 1.099, 0.543], [4.492, 6.08, 1.118], [6.532, 7.894, 8.1], [1.193, 1.99, 1.071], [9.587, 9.444, 4.867], [8.572, 3.931, 5.793], [7.578, 9.073, 2.662], [0.857, 4.443, 4.705], [3.259, 9.073, 6.148], [1.388, 6.35, 2.389]], "Si": [[2.578, 10.361, 6.908], [1.664, 2.951, 10.478], [10.57, 6.257, 1.511], [10.338, 6.825, 7.291], [4.363, 3.766, 4.106], [7.602, 0.087, 2.626]], "Y": [[5.393, 6.771, 9.739], [3.013, 7.016, 7.155], [7.165, 4.585, 1.923], [1.899, 2.425, 5.233], [8.614, 7.629, 4.208], [9.01, 5.246, 9.647], [10.0, 1.152, 7.892], [4.285, 1.327, 8.821], [1.67, 8.603, 9.824], [2.55, 0.346, 2.167], [9.703, 2.594, 1.527], [5.242, 0.626, 5.164]]}}, "structure_relaxed_by_dft": {"cubic_cell_side_angstrom": 10.594, "positions_angstrom": {"Al": [[8.097, 2.466, 4.803], [1.935, 5.582, 3.907], [7.109, 3.425, 7.132], [8.316, 10.416, 5.592], [8.882, 8.866, 8.916], [9.681, 10.235, 0.403], [5.871, 6.481, 3.972], [4.34, 7.756, 1.731], [7.353, 7.934, 1.212], [4.219, 4.317, 7.228], [6.671, 6.421, 7.068], [10.181, 4.494, 5.97], [3.21, 8.534, 4.385], [6.573, 9.458, 7.346], [7.759, 2.079, 9.783], [3.848, 4.519, 1.432], [1.08, 8.323, 2.259], [5.352, 1.71, 0.987], [1.216, 3.912, 8.219], [0.497, 10.246, 4.672]], "O": [[7.144, 6.651, 2.742], [2.764, 8.517, 1.493], [8.379, 8.97, 0.034], [7.473, 6.351, 0.203], [2.159, 2.409, 8.994], [8.043, 3.486, 0.202], [5.325, 3.216, 7.936], [0.225, 6.74, 10.577], [7.394, 5.085, 7.934], [1.474, 8.997, 3.832], [9.202, 1.318, 5.829], [1.02, 1.079, 3.778], [2.618, 10.21, 8.499], [0.301, 3.71, 9.815], [5.638, 4.721, 3.832], [3.306, 1.167, 6.452], [9.926, 6.489, 5.725], [6.172, 1.489, 10.041], [8.295, 3.095, 3.143], [6.821, 9.448, 5.61], [0.511, 2.99, 6.866], [5.39, 0.065, 7.471], [1.051, 0.014, 6.337], [5.248, 3.445, 1.394], [8.197, 2.482, 8.162], [5.663, 8.321, 0.733], [3.188, 4.507, 3.129], [4.114, 2.2, 3.801], [7.571, 0.701, 4.153], [6.256, 0.745, 2.059], [6.877, 6.72, 5.377], [10.533, 5.22, 7.705], [10.381, 9.741, 9.256], [9.264, 1.212, 10.172], [8.292, 9.992, 7.635], [4.973, 5.919, 7.251], [9.096, 7.274, 8.216], [1.011, 7.692, 7.649], [3.468, 7.524, 9.197], [0.639, 9.677, 1.153], [9.685, 4.925, 1.585], [3.716, 3.967, 5.575], [2.633, 4.125, 0.334], [2.607, 6.827, 4.915], [9.934, 7.551, 2.342], [2.637, 4.828, 7.796], [6.511, 2.49, 5.678], [4.582, 7.58, 3.501], [9.004, 0.468, 1.93], [3.848, 10.104, 3.779], [3.775, 1.116, 0.54], [4.495, 6.083, 1.133], [6.523, 7.888, 8.094], [1.198, 2.005, 1.088], [9.575, 9.422, 4.88], [8.561, 3.916, 5.801], [7.566, 9.066, 2.66], [0.851, 4.431, 4.685], [3.266, 9.058, 6.146], [1.379, 6.346, 2.387]], "Si": [[2.582, 10.348, 6.904], [1.669, 2.947, 10.467], [10.554, 6.251, 1.5], [10.33, 6.817, 7.271], [4.357, 3.76, 4.101], [7.583, 0.091, 2.635]], "Y": [[5.391, 6.77, 9.734], [3.016, 7.001, 7.144], [7.161, 4.578, 1.923], [1.895, 2.414, 5.22], [8.604, 7.622, 4.197], [8.995, 5.228, 9.635], [10.009, 1.151, 7.889], [4.289, 1.331, 8.817], [1.673, 8.594, 9.812], [2.545, 0.355, 2.172], [9.701, 2.594, 1.538], [5.234, 0.629, 5.148]]}}, "run_times": ["melt and quench on the learned potential PET-MAD-S 1.6 (with VASP's single points, to correct its pressure), 6 runs (98 to 103 atoms): 5,229 to 5,602 s each on 4 vCPUs (AMD EPYC).", "r²SCAN+rVV10 relaxation in VASP, 6 runs (98 to 103 atoms): 229 to 615 s each on 16 vCPUs (AMD EPYC, Intel Xeon).", "r²SCAN response to a field in VASP, 4 runs (98 to 103 atoms): 617 to 1,925 s each on 16 vCPUs (AMD EPYC, Intel Xeon).", "r²SCAN+rVV10 force constants in VASP, 4 runs (98 to 103 atoms): 399 to 804 s each on 16 vCPUs (AMD EPYC).", "r²SCAN+rVV10 elastic constants in VASP, 6 runs (98 to 103 atoms): 697 to 1,077 s each on 16 vCPUs (AMD EPYC, Intel Xeon).", "HSE06 levels in VASP, 4 runs (98 to 103 atoms): 125 to 216 s each on 16 vCPUs (AMD EPYC, Intel Xeon).", "r²SCAN optical spectrum in VASP, 4 runs (98 to 103 atoms): 670 to 828 s each on 16 vCPUs (AMD EPYC)."]}